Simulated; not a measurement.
{"formula": "BaFeNpO5", "space_group": "C2/c", "property": "band gap", "method": {"name": "HSE06, without phonons or spin–orbit coupling", "program": "dft", "known_error": "We have no test on such magnets, and in our tests on four magnetic dioxides of actinides HSE06 missed the measured gap by 0.3 eV on average."}, "notes": ["The least direct gap is taken within one spin.", "Spin–orbit coupling, which is left out, splits a partly filled f shell, and may change this gap markedly.", "The remaining notes are on the crystal's structure and ground state.", "A partly filled 5f shell has several states in r²SCAN, and a calculation can end in one that is up to 0.1 eV per atom above the lowest, with another gap and another ranking of the magnetic orders.", "The ground state's moments on neptunium are the spins alone, without the orbital moments that spin–orbit coupling brings. The real moments on neptunium, and their order, may be quite different, or they may vanish.", "r²SCAN puts the filled 5f levels of neptunium too high and the empty ones too low, so the real gap may be much wider than r²SCAN's, as it was by 1.5 to 2 eV in our tests of three dioxides.", "r²SCAN+U can choose the wrong magnetic order, or give one to a crystal that really has none."], "values": {"band_gap_eV": 1.41, "gap_type": "between opposite spins", "valence_top_at": "Γ", "conduction_bottom_at": "Γ", "least_direct_gap_eV": 2.11, "least_direct_gap_at": "Γ", "band_gap_with_spin_orbit_eV": null, "sizes_of_the_largest_moments_within_atomic_spheres_μB": {"Fe": 3.32, "Np": 1.11}}, "structure": {"cell": {"a": 6.916, "b": 9.981, "c": 7.995, "beta": 111.11}, "sites": [["Ba", "4e", 0, 0.3291, 0.25], ["Fe", "4e", 0, 0.6844, 0.25], ["Np", "4a", 0, 0, 0], ["O", "4e", 0, 0.0656, 0.25], ["O", "8f", 0.08, 0.1933, 0.5895], ["O", "8f", 0.1949, 0.4479, 0.917]], "relaxed_in": "r²SCAN+U (U = 2.5 eV on Fe)", "starting_structure": "a calculated one from the Alexandria database"}, "ground_state": {"method": "r²SCAN+U", "program": "dft", "energy_above_hull_meV_per_atom": 92, "band_gap_eV": 0.76, "band_gap_with_spin_orbit_eV": 0.65, "magnetic_order": "ferromagnetic"}, "notes_on_the_results": {"notes": ["The valence top is in the minority spin, and the conduction bottom in the other.", "HSE06 with spin–orbit coupling isn't set up here for magnets. The change that the coupling makes in r²SCAN+U would leave a gap of 1.30 eV, but what it does to this partly filled shell there needn't hold in HSE06."]}, "run_times": {"this_property": ["HSE06 single point with band energies, 2 runs (16 atoms, 30 k-points, bands at 5 k-points, spin-polarised): 8.0 to 11 min each on 16 vCPUs (Intel Xeon).", "PBEsol+U single point, 2 runs (16 atoms, 12 k-points, spin-polarised): 17 to 37 s each on 4 vCPUs (Intel Xeon).", "PBEsol+U search for the lowest filling of the orbitals (16 atoms, 12 k-points, spin-polarised, light settings): 3.9 min on 4 vCPUs (Intel Xeon).", "Together these used 5.5 vCPU-hours."]}}